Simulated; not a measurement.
{"formula": "MgSeO3", "space_group": "Pnma", "property": "vacancy", "of": {"defect": "O vacancy", "site": ["O", "4c", 0.0691, 0.25, 0.8208], "charge": 0}, "method": {"name": "r²SCAN supercell, relaxed in a fixed cell", "program": "dft", "known_error": "In 25 pure metals the vacancy's energy was 0.3 eV from the measured one on average and up to 1.1 eV off, and O's in twelve oxides 0.8 eV and up to 1.9; no alloy or metallic compound was checked, and of magnetic compounds only two oxides, whose O vacancies were 0.3 and 0.9 eV too high."}, "notes": ["It is in a supercell of 80 atoms that repeats every 10.0 Å.", "In the compound the chemical potential of O is at most its element's, and wherever it is lower, the vacancy costs less by as much.", "Only the neutral defect was calculated, though in a crystal with a gap a charged one may cost less.", "An element's sites are numbered in the order in which the structure lists them.", "The remaining notes are on the crystal's structure and ground state.", "A real form can lie above another if it is made at high pressure or temperature. DFT can also misrank two forms, as r²SCAN puts rutile above anatase, and hcp Co above bcc.", "The gap in r²SCAN is typically 20 to 30% too narrow, by our tests."], "caution": "The crystal's structure or ground state is in some doubt; see the notes after the results.", "structure": {"cell": {"a": 5.933, "b": 7.663, "c": 5.004}, "sites": [["Mg", "4a", 0, 0, 0], ["Se", "4c", 0.0224, 0.25, 0.4819], ["O", "4c", 0.0691, 0.25, 0.8208], ["O", "8d", 0.1825, 0.0787, 0.3619]], "relaxed_in": "r²SCAN", "starting_structure": "a calculated one from the Materials Project"}, "values": {"formation_energy_with_its_atom_put_in_its_element_eV": 3.22, "the_same_with_no_atom_moved_eV": 3.7, "element_as": "O₂ molecules", "change_of_net_moment_muB": 0.0}, "ground_state": {"method": "r²SCAN", "program": "dft", "energy_above_hull_meV_per_atom": 37, "magnetic_order": "none"}, "notes_on_the_results": {"notes": ["Of the sites that DFT relaxed, the cheapest is O1.", "Relaxing moves the nearest atom, Se, by 0.13 Å inwards.", "The crystal's gap in r²SCAN is 4.66 eV, and the vacancy leaves 2.0 electrons in it, about 1.5 eV above the valence band.", "A learned potential (PET-OMat) gave DFT its first guesses, and found no other low minimum by pushing the atoms around this vacancy. Also relaxed: O2, 0.02 eV higher (its largest move is Se's 0.44 Å and its highest filled level lies about 1.6 eV above the valence band).", "The remaining notes are on the crystal's structure and ground state.", "The crystal lies 37 meV per atom above another structure of this formula, one built by analogy with a form of NiSeO₃, in space group C2/c."]}, "run_times": {"this_property": ["The learned potential PET-OMat, relaxations of a supercell with a vacancy (79 atoms, 2 defect positions): 62 s on 16 vCPUs (AMD EPYC).", "r²SCAN relaxation in a fixed cell, 4 runs (8 k-points): from 22 s (80 atoms, 5 steps) to 48 s (79 atoms, 9 steps) on 16 vCPUs (AMD EPYC), summing to 2.4 min.", "r²SCAN single point, 10 runs (79 atoms): from 15 s (8 k-points) to 53 s (3×3×3 k-mesh) on 16 vCPUs (AMD EPYC), summing to 5.2 min.", "r²SCAN single point, 2 runs (20 atoms): 10 s (32 k-points) and 19 s (108 k-points) on 4 vCPUs (AMD EPYC).", "Together these used 2.3 vCPU-hours.", "Its runs, timed or not, include those on the perfect crystal, but not any shared ones behind its element's energy."]}}